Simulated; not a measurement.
{"what": "The passage of one Y atom through monolayer InSe with no defect.", "series": ["Metals through monolayer InSe with no defect (the metal changes)", "Y through openings in monolayer InSe (the opening changes)", "Y through sheets with no defect (the sheet changes)"], "method": "Plane-wave PAW DFT in our DFT code, with a smooth cutoff about 450 eV, Gaussian smearing of 0.01 eV, a dipole correction and a search for lower electronic states at each minimum and top. Structures, and every value that names no other method, are from r²SCAN+rVV10 on Γ alone, at its own lattice constant. The values of HSE06+rVV10, rev-vdW-DF2, RPBE are single points at those structures, and not their own minima or saddles. HSE06's rVV10 has our DFT code's own fitted damping. RPBE has no dispersion. Each value under energies includes the change that r²SCAN+rVV10 gave on a Γ-centred 3×3 k-mesh. The periodic cell is neutral, with one guest, and the sheet free-standing, with no substrate, metal film or field. Energies are static, with no zero-point or thermal terms, and with collinear spin and no spin–orbit coupling.", "search": "The learned potential PET-MAD-S 1.6 proposed the structures: it dropped the atom on up to ten spots of each face (or of one, where they're alike) and put it at 16 random places in the sheet, all within 2.9 Å of the cell's middle, and relaxed 9 ways through, of which 2 had their minima relaxed in DFT. The minima and tops given here were then relaxed in r²SCAN+rVV10, with every atom free and the cell fixed, the tops by a climbing elastic band. The atom was also dropped on any of the usual sites that those lacked in r²SCAN+rVV10 itself. The path is the lowest over all those hops, which may be joined through copies by symmetry. Hops that looked far lower than the highest weren't climbed. No path was tried on which the atom stays behind in place of one of the sheet's, so a lower route may exist.", "lab_check": "The barriers are unchecked, as we found no measured one for a metal's passage through a known opening. Against related measurements, mostly on supported sheets or bulk crystals, r²SCAN+rVV10 missed two of our marks. Taking a top under the free atom's energy plus 0.3 eV as passable, it gave 4 of 5 reported outcomes (3 of them inferred with DFT's help), but not the only one that was blocked, Au at bilayer silica. For K on graphene it gave a binding 46% (0.46 eV) stronger, and a height just over 7% lower, than those on graphite, against marks of 25% and 7%. It met our marks on 6 bond lengths in graphene's holes (1.2% off on average; 4 are EXAFS fits of N-doped carbon powders) and on adatoms' sites and magnetism (5 of 6 right, but not Co's site).", "known_errors": "The search can miss a lower path or minimum. A second one, with other random starts and twice the effort, moved 5 of 58 random cases' barriers by over 0.1 eV: one down by 0.4 eV (53%), and four up by 8 to 14%. Another learned potential led DFT to a barrier over 0.1 eV lower in 2 of 27 (by 4 to 5%), and to such a deeper minimum in 1 of 28 (by 7% of its binding). Cells about twice as large moved 10 barriers by 0.05 eV on average (1.5% of their mean, but 45% of the smallest), and their binding energies by up to 7%, though the cases that depend most on the k-mesh weren't among them. In 4 cases VASP, on the same structures, differed by up to 0.02 eV in the barrier (at most 8%) and up to 0.13 eV in the binding energy (29% of that one).", "definitions": "A minimum counts if the guest has pulled none of the sheet's atoms from its place, or else only where no other was found. A landing is the lowest such one that an atom dropped from that side relaxed into, which can lie within the sheet, or at which the proposed paths stopped at over 3.2 Å from the middle on that side, if the way from there has the same top. A barrier is the path's top over that landing, so it leaves out the energy to get away again afterwards. The binding energy is the free atom's and the empty sheet's, less that of the deepest minimum that counts, which needn't lie on the path. A height is over the sheet's middle plane, as that lies about the atom. The solid metal is hcp Y. An atom is out of its place if it has lost over half of its bonds or, except at a landing, if the guest has taken its site. Such exchanges weren't searched for, and can lie much deeper.", "empty_sheet": {"cell": "In32Se32", "unstrained_lattice_constant_A": 4.007, "faces_are_alike": true, "widest_straight_channel_radius_to_the_nuclei_A": 2.31, "cell_moment_muB": {"r²SCAN+rVV10": 0.0, "HSE06+rVV10": 0.0, "rev-vdW-DF2": 0.0, "RPBE": 0.0}, "highest_filled_and_lowest_empty_level_from_the_upper_vacuum_eV": {"r²SCAN+rVV10": [-6.32, -4.19], "HSE06+rVV10": [-6.59, -4.11]}}, "free_atom_moment_muB": {"r²SCAN+rVV10": 1.0, "HSE06+rVV10": 1.0, "rev-vdW-DF2": 1.0, "RPBE": 1.0}, "outcome": "A trap lies on the path, out of which the atom has to climb about 1.7 eV in r²SCAN+rVV10, more than the barrier from above.", "energies": {"barrier_from_above_eV": {"r²SCAN+rVV10": 1.43, "HSE06+rVV10": 1.31, "rev-vdW-DF2": 1.17, "RPBE": 1.82}, "binding_energy_eV": {"r²SCAN+rVV10": 3.5, "HSE06+rVV10": 3.47, "rev-vdW-DF2": 3.54, "RPBE": 3.03}, "top_over_the_free_atom_eV": {"r²SCAN+rVV10": -2.07, "HSE06+rVV10": -2.17, "rev-vdW-DF2": -2.37, "RPBE": -1.2}, "deepest_minimum_over_the_solid_metal_eV": {"r²SCAN+rVV10": 0.83}, "top_over_the_solid_metal_eV": {"r²SCAN+rVV10": 2.26}}, "agreement": {"barrier_from_above": "The 4 functionals span 0.65 eV (45% of r²SCAN+rVV10's value), and agree on the sign.", "binding_energy": "The 4 functionals span 0.51 eV (15% of r²SCAN+rVV10's value), and agree on the sign.", "top_over_the_free_atom": "The 4 functionals span 1.17 eV (57% of r²SCAN+rVV10's value), and agree on the sign."}, "landing_from_above": {"height_A": 3.89, "nearest_neighbours_A": {"Se": [2.71, 2.74, 2.76], "In": [2.89]}, "guest_hirshfeld_moment_muB": 0.12, "guest_bader_charge_e": 1.75, "sheet_bonds_opened": ["In–Se from 2.64 to 3.86 Å", "In–Se from 2.64 to 4.09 Å"], "largest_move_of_a_sheet_atom_A": 1.15, "cell_moment_muB": {"r²SCAN+rVV10": 1.0, "HSE06+rVV10": 1.0, "rev-vdW-DF2": 1.0, "RPBE": 1.0}, "highest_filled_and_lowest_empty_level_from_the_upper_vacuum_eV": {"r²SCAN+rVV10": [-4.57, -4.04], "HSE06+rVV10": [-4.68, -3.95]}}, "top_of_the_path": {"height_A": 0.0, "nearest_neighbours_A": {"Se": [2.91, 2.92, 3.11, 3.14], "In": [3.07, 3.08, 3.27, 3.27, 3.33, 3.34]}, "guest_hirshfeld_moment_muB": 0.05, "guest_bader_charge_e": 1.8, "largest_move_of_a_sheet_atom_A": 0.85, "cell_moment_muB": {"r²SCAN+rVV10": 1.0, "HSE06+rVV10": 1.0, "rev-vdW-DF2": 1.0, "RPBE": 1.0}, "highest_filled_and_lowest_empty_level_from_the_upper_vacuum_eV": {"r²SCAN+rVV10": [-4.66, -4.32], "HSE06+rVV10": [-4.75, -4.27]}, "energy_of_bending_the_sheet_alone_eV": 4.0}, "lower_minimum_with_an_atom_of_the_sheet_out_of_its_place": {"under_the_deepest_that_counts_eV": 1.18, "height_A": 1.83, "from_the_axis_A": 2.29, "nearest_neighbours_A": {"Se": [2.72, 2.72, 2.75], "In": [3.14, 3.39]}, "sheet_bonds_opened": ["In–Se from 2.64 to 6.02 Å", "In–In from 2.79 to 4.10 Å", "In–Se from 2.64 to 4.58 Å", "In–In from 2.79 to 6.32 Å", "In–Se from 2.64 to 3.16 Å"], "sheet_bonds_made": ["In–In from 4.88 to 2.82 Å", "In–Se from 4.80 to 2.73 Å"]}, "path": {"about": "From above to below, in r²SCAN+rVV10, without the finer mesh. Energies count from the landing from above, and the images' include the smearing's entropy.", "steps": [{"minimum_eV": 0.0, "height_A": 3.89, "nearest_neighbours_A": {"Se": [2.71, 2.74, 2.76], "In": [2.89]}}, {"hop": "climbed", "top_eV": 1.27, "images_height_A": [3.89, 3.69, 3.62, 3.66, 3.94, 4.17], "images_eV": [0.0, 0.31, 0.24, 0.37, 1.27, 1.18], "images_cell_moment_muB": [1.0, 1.0, 1.0, 1.0, 1.0, 1.0], "its_dips_relaxed": [{"minimum_eV": 0.23, "height_A": 3.63, "nearest_neighbours_A": {"Se": [2.66, 2.69, 2.75], "In": [3.04, 3.35, 3.5]}}]}, {"minimum_eV": 1.18, "height_A": 4.17, "nearest_neighbours_A": {"Se": [2.74, 2.74, 2.74]}}, {"hop": "a copy of another by symmetry", "top_eV": 1.27, "images_height_A": [4.17, 3.94, 3.83, 3.88, 3.91, 3.81, 2.15, 2.05, 1.95], "images_eV": [1.18, 1.27, 0.25, 0.0, 0.09, -0.04, 0.22, 0.11, -0.44], "images_cell_moment_muB": [1.0, 1.0, 1.0, 1.0, 1.0, 1.0, 1.0, 1.0, 1.0], "its_dips_relaxed": [{"minimum_eV": -0.14, "height_A": 3.7, "nearest_neighbours_A": {"Se": [2.59, 2.66, 2.66, 3.15]}}, {"minimum_eV": 0.0, "height_A": 3.88, "nearest_neighbours_A": {"Se": [2.71, 2.73, 2.76], "In": [2.89]}}]}, {"minimum_eV": -0.44, "height_A": 1.95, "nearest_neighbours_A": {"Se": [2.71, 2.73, 2.73], "In": [3.11, 3.11]}}, {"hop": "a copy of another by symmetry", "top_eV": "at one of its ends", "images_height_A": [1.95, 2.06, 1.83, 0.97, 0.68, 0.55, 0.57, 0.4, -0.0], "images_eV": [-0.44, -0.1, 0.36, 0.73, 0.58, 0.61, 0.59, 0.85, 1.3], "images_cell_moment_muB": [1.0, 1.0, 1.0, 1.0, 1.0, 1.0, 1.0, 1.0, 1.0], "its_dips_relaxed": [{"minimum_eV": 0.59, "height_A": 0.57, "nearest_neighbours_A": {"In": [2.87, 2.97, 3.05, 3.13, 3.16], "Se": [2.92, 2.93, 2.94, 3.14]}}, {"minimum_eV": 0.55, "height_A": 0.64, "nearest_neighbours_A": {"Se": [2.75, 2.78, 2.96], "In": [2.92, 3.06, 3.17, 3.24, 3.39]}}]}, {"minimum_eV": 1.3, "height_A": 0.0, "nearest_neighbours_A": {"Se": [2.91, 2.92, 3.11, 3.14], "In": [3.07, 3.08, 3.27, 3.27, 3.33, 3.34]}}, {"hop": "climbed", "top_eV": "at one of its ends", "images_height_A": [0.0, -0.4, -0.57, -0.55, -0.68, -0.97, -1.83, -2.06, -1.95], "images_eV": [1.3, 0.85, 0.59, 0.61, 0.58, 0.73, 0.36, -0.1, -0.44], "images_cell_moment_muB": [1.0, 1.0, 1.0, 1.0, 1.0, 1.0, 1.0, 1.0, 1.0], "its_dips_relaxed": [{"minimum_eV": 0.59, "height_A": -0.57, "nearest_neighbours_A": {"In": [2.87, 2.97, 3.05, 3.13, 3.16], "Se": [2.92, 2.93, 2.94, 3.14]}}, {"minimum_eV": 0.55, "height_A": -0.64, "nearest_neighbours_A": {"Se": [2.75, 2.78, 2.96], "In": [2.92, 3.06, 3.17, 3.24, 3.39]}}]}, {"minimum_eV": -0.44, "height_A": -1.95, "nearest_neighbours_A": {"Se": [2.71, 2.73, 2.73], "In": [3.11, 3.11]}}, {"hop": "climbed", "top_eV": 1.27, "images_height_A": [-1.95, -2.05, -2.15, -3.81, -3.91, -3.88, -3.83, -3.94, -4.17], "images_eV": [-0.44, 0.11, 0.22, -0.04, 0.09, 0.0, 0.25, 1.27, 1.18], "images_cell_moment_muB": [1.0, 1.0, 1.0, 1.0, 1.0, 1.0, 1.0, 1.0, 1.0], "its_dips_relaxed": [{"minimum_eV": -0.14, "height_A": -3.7, "nearest_neighbours_A": {"Se": [2.59, 2.66, 2.66, 3.15]}}, {"minimum_eV": 0.0, "height_A": -3.88, "nearest_neighbours_A": {"Se": [2.71, 2.73, 2.76], "In": [2.89]}}]}, {"minimum_eV": 1.18, "height_A": -4.17, "nearest_neighbours_A": {"Se": [2.74, 2.74, 2.74]}}, {"hop": "a copy of another by symmetry", "top_eV": 1.27, "images_height_A": [-4.17, -3.94, -3.66, -3.62, -3.69, -3.89], "images_eV": [1.18, 1.27, 0.37, 0.24, 0.31, 0.0], "images_cell_moment_muB": [1.0, 1.0, 1.0, 1.0, 1.0, 1.0], "its_dips_relaxed": [{"minimum_eV": 0.23, "height_A": -3.63, "nearest_neighbours_A": {"Se": [2.66, 2.69, 2.75], "In": [3.04, 3.35, 3.5]}}]}, {"minimum_eV": 0.0, "height_A": -3.89, "nearest_neighbours_A": {"Se": [2.71, 2.74, 2.76], "In": [2.89]}}], "higher_paths_tops_eV": [1.45]}, "structures": {"about": "Cartesian positions in Å, from r²SCAN+rVV10, of the guest and of 24 of the sheet's atoms about its way.", "cell": [[16.03, 0.0, 0.0], [-8.015, 13.882, 0.0], [0.0, 0.0, 19.0]], "empty": ["In 0.00 2.31 1.39", "In 0.00 2.31 -1.39", "Se 2.00 1.16 2.67", "Se 2.00 1.16 -2.67", "Se 0.00 4.63 2.67", "Se 0.00 4.63 -2.67", "In 2.00 -1.16 1.39", "In 2.00 -1.16 -1.39", "Se 4.01 -2.31 2.67", "Se 4.01 -2.31 -2.67", "In 4.01 2.31 1.39", "In 4.01 2.31 -1.39", "Se -4.01 -2.31 2.67", "Se -4.01 -2.31 -2.67", "In -4.01 2.31 1.39", "In -4.01 2.31 -1.39", "Se -2.00 1.16 2.67", "Se -2.00 1.16 -2.67", "In 0.00 -4.63 1.39", "In 0.00 -4.63 -1.39", "In -2.00 -1.16 1.39", "In -2.00 -1.16 -1.39", "Se 0.00 -2.31 2.67", "Se 0.00 -2.31 -2.67"], "landing_from_above": ["Y 1.83 -0.88 3.48", "In 0.10 2.29 1.64", "In 0.16 2.23 -1.22", "Se 1.86 1.83 3.59", "Se 2.00 1.30 -2.87", "Se -0.08 4.73 2.67", "Se 0.02 4.55 -2.51", "In 2.31 -0.62 0.65", "In 2.17 -1.21 -1.99", "Se 3.98 -2.31 2.55", "Se 4.23 -2.44 -3.08", "In 3.76 1.98 1.50", "In 3.96 2.35 -1.37", "Se -4.06 -2.32 2.68", "Se -3.94 -2.29 -2.58", "In -4.04 2.32 1.46", "In -4.00 2.31 -1.32", "Se -2.02 1.13 2.72", "Se -1.92 1.15 -2.46", "In -0.03 -4.58 1.45", "In 0.02 -4.54 -1.36", "In -1.96 -1.21 1.50", "In -1.88 -1.21 -1.31", "Se -0.33 -2.52 3.13", "Se -0.06 -2.36 -2.85"], "top_of_the_path": ["Y 0.17 0.08 0.01", "In -0.36 3.04 1.43", "In 0.19 2.81 -1.43", "Se 1.67 1.34 2.17", "Se 2.00 0.77 -2.15", "Se 0.03 5.06 3.07", "Se -0.01 4.91 -2.87", "In 2.54 -1.25 1.43", "In 2.46 -1.87 -1.43", "Se 4.26 -2.48 2.86", "Se 4.41 -2.51 -3.09", "In 3.98 2.39 1.38", "In 4.07 2.25 -1.37", "Se -4.20 -2.44 2.87", "Se -4.22 -2.41 -2.86", "In -4.09 2.36 1.46", "In -4.03 2.36 -1.29", "Se -1.97 1.05 2.37", "Se -1.85 1.11 -2.17", "In 0.03 -4.67 1.29", "In 0.00 -4.71 -1.46", "In -2.40 -1.36 1.42", "In -2.39 -1.39 -1.41", "Se 0.03 -2.15 2.17", "Se -0.09 -2.22 -2.35"]}, "run_times": ["relaxation with r²SCAN+rVV10 in our DFT code (4 atoms): 9 s on 8 vCPUs (AMD EPYC).", "starting structures, relaxed by the learned potential PET-MAD-S 1.6 (64 atoms): 29 s on 4 vCPUs (AMD EPYC).", "r²SCAN+rVV10 relaxations in our DFT code, with searches for lower electronic states, 34 runs (64 to 65 atoms): 48 to 1,032 s each on 16 vCPUs (AMD EPYC, AMD EPYC 9755, Intel Xeon).", "a search for resting places and paths, by the learned potential PET-MAD-S 1.6 (65 atoms): 1,248 s on 8 vCPUs (AMD EPYC).", "r²SCAN+rVV10 climbing elastic band in our DFT code, with a search for lower electronic states at its top, 16 runs (65 atoms): 644 to 8,476 s each on 16 vCPUs (AMD EPYC, Intel Xeon).", "single points in our DFT code, with searches for lower electronic states, by r²SCAN+rVV10, rev-vdW-DF2, RPBE, 4 runs (1 to 65 atoms): 77 to 2,454 s each on 16 vCPUs (AMD EPYC, Intel Xeon).", "HSE06+rVV10 single point in our DFT code, started from r²SCAN+rVV10's, with searches for lower electronic states, 2 runs (65 atoms): 26 to 60 s each on one H100.", "single points in our DFT code, with searches for lower electronic states, by r²SCAN+rVV10 (64 atoms): 176 s on 16 vCPUs (Intel Xeon).", "HSE06+rVV10 single point in our DFT code, started from r²SCAN+rVV10's, with searches for lower electronic states, 2 runs (1 to 64 atoms): 18 to 27 s each on one H200.", "r²SCAN+rVV10 relaxation of the solid metal in our DFT code (2 atoms): 39 s on 8 vCPUs (AMD EPYC)."]}